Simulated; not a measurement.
{"formula": "Ti2Ni3Zn2", "space_group": "R-3m", "property": "Bader charges", "method": {"name": "r²SCAN, with Bader's analysis of the density", "program": "our DFT code", "known_error": "In our tests on over 100 crystals, our DFT code's and VASP's mean charges of an element differed by 0.01 e in the median, and by about 0.3 e at most, in perchlorates, where our DFT code's match a calculation with all the electrons."}, "notes": ["Sites are numbered by element in the order of the structure's list, and are given only where an element's atoms differ by 0.05 e or more.", "A Bader charge is not an oxidation state: in a salt it's usually smaller, and in an alloy it also counts how the atoms share the space.", "Our own script averages the atoms' charges, and gives any maximum of the density on a bond between two like atoms of a non-metal or metalloid to those atoms.", "Electrons between the atoms, as in an electride, count as an atom's unless the density has a maximum there."], "caution": "The crystal's structure or ground state is in some doubt; see the notes after the results.", "structure": {"cell": {"a": 4.165, "c": 18.704}, "sites": [["Ti", "6c", 0, 0, 0.3898], ["Ni", "3a", 0, 0, 0], ["Ni", "6c", 0, 0, 0.2611], ["Zn", "6c", 0, 0, 0.1328]], "relaxed_in": "r²SCAN", "starting_structure": "a calculated one from the Alexandria database"}, "values": {"mean_charges_e": {"Ti": 1.4, "Ni": -0.9, "Zn": -0.06}, "charges_of_unlike_sites_e": {"Ni1": -0.65, "Ni2": -1.02}, "mean_basin_volumes_Å3": {"Ti": 10.0, "Ni": 14.7, "Zn": 14.8}}, "ground_state": {"method": "r²SCAN", "program": "our DFT code", "energy_above_hull_meV_per_atom": 46, "magnetic_order": "ferromagnetic"}, "notes_on_the_results": {"notes": ["The remaining notes are on the crystal's structure and ground state.", "DFT often gives a metal weak moments that the real one lacks, so this one's may not be real."]}, "run_times": {"this_property": ["Our DFT code, r²SCAN single point with Bader charges (7 atoms, 1,600 k-points, spin-polarised): 51 s on 16 vCPUs (AMD EPYC)."]}}